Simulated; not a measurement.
{"material": "amorphous Sn₅₄In₄₆ oxide", "nominal_atomic_percent": {"In": 16.61, "O": 63.9, "Sn": 19.49}, "how_its_cells_were_made": "The learned potential PET-MAD-S 1.6 cooled 6 melts of about 97 atoms (starting temperature 3500 to 3900 K) at 77 to 85 K/ps, with its pressure corrected to DFT's, to 45% of their starting temperature, and then to 300 K in a few ps. VASP, in r²SCAN+rVV10 without spin, then relaxed each glass's atoms and volume at 0 K. Springs kept the hot anions from pairing. So fast a quench leaves more disorder than a real glass has, and the composition may really crystallise or unmix.", "cell": "Number 4 of 6. One cell's values scatter about the glass's.", "atoms_in_the_cell": {"In": 16, "O": 62, "Sn": 19}, "structure": {"method": "A learned potential's quench, last relaxed in r²SCAN+rVV10 by our DFT code.", "cubic_cell_side_angstrom": 10.774, "positions_angstrom": {"In": [[9.22, 4.44, 10.16], [8.09, 7.12, 8.32], [5.92, 8.22, 10.69], [0.62, 4.35, 2.89], [1.69, 7.3, 4.9], [10.33, 1.97, 5.27], [6.75, 4.75, 1.7], [9.3, 7.16, 3.72], [7.23, 1.41, 10.67], [6.47, 10.31, 7.98], [4.1, 7.5, 8.02], [4.55, 5.08, 4.89], [3.61, 6.76, 1.91], [6.72, 1.5, 5.26], [2.46, 9.29, 0.21], [9.27, 9.53, 6.09]], "O": [[1.38, 4.22, 8.04], [7.98, 5.52, 3.14], [1.27, 10.69, 1.55], [9.37, 0.61, 0.91], [5.0, 3.36, 0.05], [0.55, 3.86, 5.05], [5.65, 10.68, 6.04], [8.32, 10.61, 9.28], [2.95, 2.13, 8.32], [4.58, 1.22, 1.2], [3.48, 5.1, 9.38], [2.6, 7.75, 9.46], [0.92, 6.6, 6.73], [10.72, 0.47, 6.86], [9.76, 8.35, 7.79], [10.53, 2.51, 2.24], [1.8, 9.21, 7.39], [9.18, 5.75, 5.59], [5.3, 6.34, 0.77], [6.18, 3.5, 5.31], [3.5, 3.42, 5.65], [9.59, 0.25, 3.9], [0.17, 3.36, 10.41], [2.93, 0.61, 6.22], [0.08, 8.76, 10.33], [8.06, 8.6, 4.5], [0.31, 0.87, 9.38], [4.17, 0.73, 3.81], [9.25, 5.41, 8.29], [1.14, 1.02, 4.31], [9.7, 8.46, 1.91], [5.29, 9.07, 3.76], [5.13, 9.11, 9.01], [2.41, 4.96, 1.24], [1.86, 7.82, 1.55], [4.36, 9.0, 1.23], [7.6, 2.76, 1.46], [2.36, 9.19, 4.09], [5.02, 4.33, 2.81], [2.44, 2.47, 0.24], [6.92, 10.1, 0.87], [8.54, 2.75, 4.38], [0.51, 6.21, 9.87], [8.44, 2.57, 9.46], [8.11, 0.61, 6.71], [6.9, 0.77, 3.28], [6.32, 6.18, 5.21], [10.69, 8.66, 4.71], [5.99, 6.62, 8.7], [3.69, 5.83, 6.73], [0.44, 6.37, 3.37], [3.29, 6.39, 3.89], [9.7, 2.99, 7.01], [7.28, 8.57, 7.01], [2.87, 10.76, 9.65], [10.01, 5.35, 1.25], [5.8, 1.1, 9.23], [7.3, 5.0, 10.52], [4.43, 8.28, 6.1], [8.0, 7.88, 10.33], [2.43, 3.1, 3.08], [5.31, 3.69, 8.04]], "Sn": [[4.04, 1.58, 9.94], [9.4, 1.36, 8.23], [6.31, 8.17, 5.28], [7.72, 4.64, 4.91], [0.61, 10.08, 3.4], [3.76, 3.27, 1.65], [5.42, 10.5, 2.31], [3.38, 4.01, 7.56], [1.79, 0.36, 7.92], [8.69, 1.59, 2.66], [3.9, 9.96, 5.15], [0.8, 7.82, 8.45], [1.7, 4.58, 10.09], [10.61, 4.83, 6.8], [5.54, 4.89, 9.58], [2.8, 1.94, 4.64], [8.99, 9.51, 0.16], [0.12, 7.1, 0.94], [0.52, 1.57, 0.55]]}}, "density": {"method": "The volume that VASP's r²SCAN+rVV10 gave after the learned potential's quench.", "known_error": "It was 4% from the measured density (root mean square) in 45 oxide glasses and dense films.", "g_per_cm3": 6.75}, "thermal_conductivity": {"method": "Calculated by the harmonic theory of Allen and Feldman, in r²SCAN+rVV10 without spin, by our plane-wave PAW DFT code. That relaxed the cell's atoms again at its volume, to 0.003 eV/Å, and found its force constants by perturbation theory, at 500 eV and Γ. They were interpolated to 4×4×4 wavevectors, with the long-ranged forces of the Born charges. A mode's diffusivity sums its couplings to the others by the heat flux, and we gave that sum's delta function a Gaussian's standard deviation of 1.1 meV, which is four spacings of the lower half of the modes. The modes have Bose–Einstein statistics, and the structure is frozen at every temperature. Anharmonicity, the long free paths of sound waves, any electrons' heat and a film's interfaces are left out.", "known_error": "It usually reads low, and it failed its check on films. For about 55 bulk oxide glasses at room temperature, it gave a median 0.8 of the measured value, and 0.65 to 1.1 for eight in ten. About a quarter of those were measured as diffusivities, which we multiplied by our own heat capacities. For 19 oxide and nitride films the median was 0.8 too, but that range was 0.5 to 1.6, and it predicted the changes between one laboratory's films no better than assuming none. In–Zn and In–Ga–Zn oxides read 0.45 to 0.75, and no oxide of Hf or Zr could be checked. Other temperatures are nearly unchecked, and the cold values can be much lower still, as Si₃N₄'s was at 100 K.", "at_300_k_w_per_m_k": 0.833, "along_x_y_and_z_at_300_k_w_per_m_k": [0.842, 0.818, 0.838], "by_temperature_w_per_m_k": {"100 K": 0.463, "150 K": 0.61, "200 K": 0.712, "250 K": 0.783, "300 K": 0.833, "400 K": 0.894, "500 K": 0.927, "600 K": 0.947}}, "dielectric_response": {"method": "Perturbation theory in r²SCAN+rVV10 by our DFT code, on a shifted 2×2×2 mesh, with the ions' part from the harmonic modes at Γ. One soft mode can dominate that part in a cell.", "known_error": "These weren't themselves checked against measurements. In 356 oxide cells both constants were a median 2% above those of a method in VASP, whose static constant erred by about 25% against measured oxides. That one was 1.6 to 1.8 times too high for five of nine films with much La or Zr, and only 0.4 to 0.6 of the four highest measured constants, those of Nb₂O₅, SrTa₂O₆, LaLuO₃ and a bismuth borate.", "electronic_dielectric_constant": 4.4, "static_dielectric_constant": 15.5, "mean_born_charges_e": {"In": 3.36, "O": -2.12, "Sn": 4.08}}, "run_times": ["r²SCAN+rVV10 relaxation, perturbation theory with a field and Allen–Feldman sums in our DFT code (97 atoms): 592 s on 16 vCPUs (AMD EPYC)."]}